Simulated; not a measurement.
{"formula": "TlSrTbBr6", "space_group": "P-31c", "property": "band gap", "method": {"name": "HSE06, without phonons or spin–orbit coupling, but for the values that name the coupling", "program": "our DFT code", "known_error": "In our tests on ten halides of Tl or Pb, HSE06 without spin–orbit coupling missed the measured gap by 0.3 eV on average, either way."}, "notes": ["Real 4f levels can lie within the gap, and absorb light below it.", "In our tests on five halides of Tl or Pb, HSE06's gap with the coupling was 0.4 to 1.0 eV narrower than the measured one.", "The remaining notes are on the crystal's structure and ground state.", "Tb is calculated as trivalent, with its 4f electrons held in the core, so their moment and levels are left out. Its PAW file is pslibrary's, regenerated with an added f projector that was set by agreement with VASP.", "The ground state's values with spin–orbit coupling are our DFT code's without it, plus the changes that VASP finds in r²SCAN, since our DFT code can't add it with our PAW files that hold 4f electrons in the core."], "caution": "The crystal's structure or ground state is in some doubt; see the notes after the results.", "structure": {"cell": {"a": 7.616, "c": 13.36}, "sites": [["Tl", "2b", 0, 0, 0], ["Sr", "2c", "1/3", "2/3", 0.25], ["Tb", "2d", "2/3", "1/3", 0.25], ["Br", "12i", 0.0227, 0.3782, 0.628]], "relaxed_in": "r²SCAN+rVV10", "starting_structure": "a calculated one from the Alexandria database"}, "values": {"band_gap_eV": 4.55, "gap_type": "indirect", "valence_top_at": "Γ", "conduction_bottom_at": "M", "least_direct_gap_eV": 4.76, "least_direct_gap_at": "Γ", "band_gap_with_spin_orbit_eV": 4.37, "least_direct_gap_with_spin_orbit_eV": 4.43}, "ground_state": {"method": "r²SCAN+rVV10", "program": "our DFT code", "energy_above_hull_meV_per_atom": 39, "band_gap_eV": 3.98, "band_gap_with_spin_orbit_eV": 3.8, "magnetic_order_without_4f_moments": "none"}, "notes_on_the_results": {"notes": ["The gap with spin–orbit coupling is HSE06's, less the 0.18 eV that the coupling takes from the gap in VASP's r²SCAN on this structure. That is only an estimate, and may be too wide, since VASP's band edges weren't searched for. The least direct gap with it is estimated in the same way. The coupling can't be added in our DFT code, since our PAW files with 4f electrons in the core are only scalar-relativistic.", "The remaining notes are on the crystal's structure and ground state.", "The ground state's band edges weren't searched for again with spin–orbit coupling, so its gap with that may be too wide."]}, "run_times": {"this_property": ["Our DFT code, HSE06 single point with band energies (18 atoms, 12 k-points, bands at 2 k-points): 2.0 min on 16 vCPUs (Intel Xeon)."]}}